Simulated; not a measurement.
{"formula": "YRhZn3", "space_group": "P2_1/m", "property": "plasma frequency and Fermi velocity", "method": {"name": "r²SCAN", "program": "The DFT code and BoltzTraP2 26.3.1", "known_error": "In our tests on 28 metals, its plasma frequencies missed the measured ones by 13% in the median and were mostly too high, most of all in the magnets Fe and FeSn, at 1.7 and 2.6 times the measured."}, "notes": ["BoltzTraP2 interpolated the bands from 865 irreducible k-points. The sums over the Fermi surface are at 300 K, without spin–orbit coupling. The plasma frequency is Drude's, unscreened. All electrons are taken to have one mean free path λ, which isn't calculated. Correlations that make electrons heavier are left out."], "values": {"plasma_frequency_eV": 3.49, "rms_fermi_velocity_1e5_m_per_s": 4.31, "resistivity_times_mean_free_path_1e-16_ohm_m2": 18.4, "lowest_plasma_frequency_eV": 3.08, "highest_plasma_frequency_eV": 4.0, "resistivity_times_mean_free_path_along_best_axis_1e-16_ohm_m2": 14.4, "resistivity_times_mean_free_path_along_worst_axis_1e-16_ohm_m2": 22.9}, "structure": {"cell": {"a": 5.356, "b": 5.32, "c": 5.941, "beta": 92.69}, "sites": [["Y", "2e", 0.1446, 0.25, 0.1835], ["Rh", "2e", 0.9088, 0.25, 0.639], ["Zn", "2e", 0.6228, 0.25, 0.9555], ["Zn", "4f", 0.3346, 0.0098, 0.6639]], "relaxed_in": "r²SCAN", "starting_structure": "a calculated one from the Alexandria database"}, "ground_state": {"method": "r²SCAN", "program": "dft", "energy_above_hull_meV_per_atom": 55, "magnetic_order": "none"}, "notes_on_the_results": {"notes": ["The plasma frequency is 4.00 eV along b, 3.32 at 18° from [101] and 3.08 at 12° from [10−1], with a root mean square of 3.49. On their own k-mesh, these sums have 0.42 states per eV and atom at the Fermi level.", "The resistivity times λ is 14.4 × 10⁻¹⁶ Ω m² along b, 20.0 at 23° from [101] and 22.9 at 17° from [10−1], with a harmonic mean of 18.4."]}, "run_times": {"this_property": ["r²SCAN single point with band energies, 5 runs (10 atoms, 280 k-points): from 10 s (bands at 130 k-points) to 24 s (bands at 865 k-points) on 16 vCPUs (AMD EPYC), summing to 83 s.", "BoltzTraP2, band interpolation and Boltzmann transport, 3 runs (10 atoms, 4 bands): from 4 s (130 irreducible k-points) to 7 s (865 irreducible k-points) on 4 vCPUs (AMD EPYC), summing to 15 s.", "Together these used 23 vCPU-minutes."]}}